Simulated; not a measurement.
{"formula": "NiP2S6", "space_group": "C2", "property": "refractive index and optical absorption", "method": {"name": "r²SCAN+rVV10 by independent particles, moved to HSE06's gap, without excitons, local fields, phonons or spin–orbit coupling", "program": "dft"}, "notes": ["The onsets share the error of HSE06's gap. In our tests on eight compounds of Cr, Fe, Co or Ni without moments, HSE06's gap was always wider than the measured one, by 0.5 to 2.3 eV, about as much as it lay above plain r²SCAN's.", "Coordinates of k are in the reciprocal axes of the conventional cell."], "caution": "Some of these results are doubtful; see the notes after them.", "structure": {"cell": {"a": 5.728, "b": 9.926, "c": 6.596, "beta": 106.27}, "sites": [["Ni", "2a", 0, 0, 0], ["P", "4c", 0.0551, 0.3331, 0.1691], ["S", "4c", 0.2288, 0.1539, 0.2425], ["S", "4c", 0.2325, 0.8471, 0.24], ["S", "4c", 0.23, 0.9988, 0.7608]], "relaxed_in": "r²SCAN+rVV10", "starting_structure": "a calculated one from the Alexandria database"}, "values": {"refractive_index_at_long_wavelengths": 3.6, "electronic_permittivity": 12.9, "refractive_index_at_589_nm": 2.36, "refractive_index_at_589_nm_by_polarisation": {"nearly perpendicular to the bc plane": 2.34, "along b": 2.44, "at 4° from c": 2.49}, "birefringence_at_long_wavelengths": 0.832, "birefringence_at_589_nm": 0.159, "abbe_number": null, "onset_of_direct_absorption_at_1_per_μm_eV": 1.13, "onset_above_band_gap_eV": 0.14, "onset_of_direct_absorption_at_10_per_μm_eV": 1.4, "direct_absorption_at_589_nm_per_μm": 41, "efficiency_of_an_ideal_solar_cell_0.5_μm_thick_by_direct_absorption_percent": 27.5}, "ground_state": {"method": "r²SCAN+rVV10", "program": "dft", "energy_above_hull_meV_per_atom": 104, "magnetic_order": "none"}, "notes_on_the_results": {"notes": ["The shift to HSE06's gap, of 0.57 eV, is probably set by d or f levels. It would then be false for the other transitions, and this spectrum far from the real one.", "Every transition is moved up by 0.57 eV, which makes the least direct gap 1.10 eV, as in HSE06. The band gap in HSE06 is 0.99 eV, and without phonons nothing is absorbed between the two.", "The transition across r²SCAN+rVV10's least direct gap, at a point near k = (0.2, 1, 0.37), is weak: its Kane energy 2|p|²/m is 0.04 eV, as a mean over polarisations. No transition at that point up to 3.0 eV higher has a mean Kane energy of 1 eV.", "The polarisations' onsets lie close together: their spread, from where one reaches 1 per μm to where all do, is 0.07 eV.", "Up to 8 eV, the mean ε₂, smoothed by 0.1 eV, has peaks of 21 at 1.6 eV, 4.2 at 4.0 eV, 9.6 at 5.8 eV and 9.4 at 6.9 eV.", "Light of 589 nm lies above the direct gap, so the index there is the real part of a complex one, which we haven't tested and which can change fast with the wavelength. The mean index doesn't rise from 656 nm to 486, where it is 3.29 and 2.36, so it has no Abbe number.", "Sunlight (AM1.5G) offers 48.8 mA/cm² above the band gap of 0.99 eV, of which a film 500 nm thick on a mirror, with no reflection at its front, absorbs 42.8 by direct transitions. With only the radiative loss of a perfect absorber with that gap, a film's efficiency would be 27.5%. That is as uncertain as the absorption near the edge.", "The shift exceeds the gap that it corrects, so the strength of the absorption near the edge is uncertain. Local fields would lower the index and the absorption most for light polarised perpendicular to its layers. In our tests on four layered semiconductors, that index less the one within the layers was 0.2 to 0.6 too high, so a large birefringence may be half the real one, and a small one many times too small or of the wrong sign.", "The remaining notes are on the crystal's structure and ground state.", "In r²SCAN+rVV10, a gap as narrow as this crystal's is often half the real one, or less."], "on_the_method": {"known_error": "In our test on pyrite, in which so large a shift was set by d levels, this method put the edge of absorption over 1 eV too high."}}, "run_times": {"this_property": ["HSE06 single point with band energies (9 atoms, 100 k-points, bands at 10 k-points): 25 s on 16 vCPUs (AMD EPYC).", "HSE06 single point (9 atoms, 100 k-points): 15 s on 16 vCPUs (AMD EPYC).", "r²SCAN+rVV10 single point with independent-particle optics (9 atoms, 180 k-points, 73 bands, k·p interpolation between the k-points): 52 s on 4 vCPUs (AMD EPYC).", "r²SCAN+rVV10 single point with independent-particle optics (9 atoms, 180 k-points, 1 k-point for the optics, 19 empty bands): 39 s on 4 vCPUs (AMD EPYC).", "Together these used 17 vCPU-minutes."]}}